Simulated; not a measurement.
{"formula": "Bi3AsTe3", "space_group": "P2_1/m", "property": "surface energy and band edges", "of": {"face": "(1 0 1)", "termination": "Bi, with AsTe3 at 1.44 Å beneath it as cut"}, "method": {"name": "r²SCAN+rVV10 on a slab, with HSE06 for the band edges that are marked so", "program": "dft", "known_error": "In our tests on ten faces, ionisation energies were on average 0.4 eV off in HSE06 and 0.8 in r²SCAN, and up to 1.1 and 1.7 too low (MgO), and seven faces' affinities 0.3 and 0.4 eV off on average, and up to 0.9 and 1.2; the surface energy is untested."}, "notes": ["The cut breaks 6.1 Bi–Te (3.33 Å) and 3.0 Bi–As (3.13 Å) bonds per nm², for the two new faces together.", "The slab is bare and stoichiometric. A learned potential (PET-OMat) chose its cut and starting positions, from which r²SCAN+rVV10 relaxed it, with its middle held. A reconstruction may have been missed.", "The remaining notes are on the crystal's structure and ground state.", "Without spin–orbit coupling, the gap in r²SCAN+rVV10 of a compound of Pb, Bi or Po can be far wider than the real one, as it is in PbTe and Bi₂Te₃.", "With spin–orbit coupling a gap in r²SCAN+rVV10 is usually too narrow, so it needn't be nearer the real one than the gap without."], "caution": "Some of these results are doubtful; see the notes after them.", "structure": {"cell": {"a": 8.811, "b": 4.335, "c": 12.25, "beta": 90.6}, "sites": [["Bi", "2e", 0.0887, 0.25, 0.372], ["Bi", "2e", 0.1245, 0.25, 0.8703], ["Bi", "2e", 0.6139, 0.25, 0.3596], ["As", "2e", 0.1251, 0.25, 0.6265], ["Te", "2e", 0.1377, 0.25, 0.1291], ["Te", "2e", 0.6235, 0.25, 0.1186], ["Te", "2e", 0.6249, 0.25, 0.6332]], "relaxed_in": "r²SCAN+rVV10", "starting_structure": "a calculated one from the Alexandria database", "slab": {"atoms": 42, "thickness_A": 21.4, "surface_cell": {"a": 4.34, "b": 15.16, "gamma": 90.0}}}, "values": {"surface_energy_J_per_m2": 0.26, "ionisation_energy_eV": 4.73, "electron_affinity_eV": 4.47, "ionisation_energy_hse06_eV": 4.82, "electron_affinity_hse06_eV": 4.45, "gap_at_face_eV": 0.26, "tensile_surface_stress_averaged_over_directions_N_per_m": 0.3, "outer_atoms_move_out_from_slab_middle_A": {"Bi": -0.14}}, "ground_state": {"method": "r²SCAN+rVV10", "program": "dft", "energy_above_hull_meV_per_atom": 73, "magnetic_order": "none"}, "notes_on_the_results": {"notes": ["The values leave out spin–orbit coupling, which takes the crystal's gap from 0.26 to 0.00 eV, and can move both band edges. If it inverts the bands, the real face may have states that cross the gap.", "The remaining notes are on the crystal's structure and ground state.", "The crystal's strongest bonds, judged by their lengths, formed layers before its relaxation, and now form a three-dimensional network.", "Spin–orbit coupling takes the ground state's density of states at the Fermi level from 0.00 to 0.10 per eV per atom."]}, "run_times": {"this_property": ["The learned potential PET-OMat, first guess at the structure, which DFT may not use (14 atoms): 13 s on 4 vCPUs (AMD EPYC).", "The learned potential PET-OMat, screening and relaxations of candidate slabs, 3 runs (at most 128 atoms): from 25 s (1 face) to 6.5 min (15 faces) on 16 vCPUs, summing to 8.0 min.", "r²SCAN+rVV10 relaxation in a fixed cell, 7 runs (cell with vacuum): from 15 s (14 atoms, 18 k-points, 6 steps) to 81 s (28 atoms, 12 k-points, 12 steps) on 16 vCPUs (AMD EPYC), summing to 5.0 min.", "r²SCAN+rVV10 single point, 11 runs: from 9 s (14 atoms, 28 k-points, cell with vacuum) to 44 s (42 atoms, 14 k-points, cell with vacuum) on 16 vCPUs (AMD EPYC), summing to 3.5 min.", "r²SCAN+rVV10 single point, 2 runs (14 atoms, 8 k-points, cell with vacuum): 14 to 17 s each on 4 vCPUs (AMD EPYC).", "r²SCAN+rVV10 single point with band energies, 3 runs (cell with vacuum): from 37 s (28 atoms, 28 k-points, bands at 26 k-points) to 82 s (42 atoms, 14 k-points, bands at 21 k-points) on 16 vCPUs (AMD EPYC), summing to 3.0 min.", "r²SCAN+rVV10 single point with band energies, 2 runs (14 atoms, bands at 1 k-point): 10 s (30 k-points) and 13 s (48 k-points) on 4 vCPUs (AMD EPYC).", "HSE06 single point with band energies, 4 runs (14 atoms, 30 k-points): from 28 s to 68 s (both of those: bands at 9 k-points) on 32 vCPUs, summing to 2.5 min.", "HSE06 single point, 3 runs (8 k-points, cell with vacuum): from 27 s (14 atoms) to 2.9 min (28 atoms) on 16 vCPUs (AMD EPYC), summing to 4.0 min.", "Together these used 7.7 vCPU-hours.", "These runs were for 4 cuts of its faces together."]}}